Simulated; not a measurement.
{"formula": "Si2ON2", "space_group": "Cmc2_1", "property": "point defect", "of": {"defect": "N vacancy"}, "method": {"name": "HSE06 supercell at one k-point, with the atoms relaxed from where r²SCAN left them after a search in PBEsol, and corrected for its size, with r²SCAN's changes of energy in a larger supercell of 160 atoms", "program": "VASP 6.6.1, with our DFT code for the band gap and the permittivities, and pydefect 0.10.1 for the correction", "known_error": "Seven anion vacancies' levels were 0.5 eV from measured ones on average; those tests had no larger supercell and no relaxation in the hybrid."}, "notes": ["Charges from +3 to −3 were calculated, in a supercell of 80 atoms whose images lie 10.5 Å apart. There, at one mean-value k-point, away from Γ, VASP relaxed 18 defect structures with PBEsol, and then, with r²SCAN, the best at each charge that the defect held. A relaxation stops, often at its first step in the second functional, once it is predicted to gain under 4 meV more in the first or 8 meV in the second, and that gain is counted. One that runs out of steps may have up to 50 meV left. The size correction (after Kumagai and Oba) uses a static permittivity of 5.3 to 6.4 by axis.", "The remaining notes are on the crystal's structure and ground state.", "The gap in r²SCAN is typically 20 to 30% too narrow, by our tests."], "caution": "Some of these results are doubtful; see the notes after them.", "values": {"host_band_gap_eV": 6.59, "stable_charges": [1, 0, -1, -2], "further_charges_may_be_stable": true, "transition_levels": [{"charges": "+1/0", "above_valence_band_eV": 2.95, "below_conduction_band_eV": 3.63}, {"charges": "0/-1", "above_valence_band_eV": 3.6, "below_conduction_band_eV": 2.98}, {"charges": "-1/-2", "above_valence_band_eV": 6.13, "below_conduction_band_eV": 0.46}], "capture_of_a_carrier": {"charge_before": -1, "captures": "hole", "zero_phonon_line_eV": 3.6, "relaxation_energy_eV": 1.29, "mean_phonon_energy_meV": 84, "huang_rhys_factor": 15.3, "classical_barrier_to_nonradiative_capture_eV": 1.04, "emission_peak_if_radiative_eV": 2.32, "emission_width_at_300_K_eV": 0.81}}, "structure": {"cell": {"a": 8.885, "b": 5.501, "c": 4.856}, "sites": [["Si", "8b", 0.1768, 0.1506, 0], ["O", "4a", 0, 0.2108, 0.0513], ["N", "8b", 0.2183, 0.1241, 0.6552]], "relaxed_in": "r²SCAN", "starting_structure": "a measured one from the Crystallography Open Database"}, "ground_state": {"method": "r²SCAN", "program": "our DFT code", "energy_above_hull_meV_per_atom": 0, "magnetic_order": "none"}, "notes_on_the_results": {"notes": ["VASP then relaxed the perfect cell and five of the defect's structures in HSE06, on the same lattice. The perfect cell's atoms moved by up to 0.03 Å, which gained 0.02 eV, and the defect's structures were given the same moves beforehand. The valence-band top is the perfect cell's highest level, moved by r²SCAN's step from its k-point to the true top. The gap of 6.59 eV is HSE06's by our DFT code on r²SCAN's structure, less the 0.02 eV by which relaxing narrowed it at the cell's k-point.", "With r²SCAN, VASP also relaxed the states that are stable or nearly so in a larger supercell, of 160 atoms whose images lie 13.2 Å apart, and corrected them likewise. That changed their energies by −0.07 eV at +1, +0.01 eV at 0, −0.03 eV at −1 and −0.08 eV at −2. HSE06 wasn't run in that cell, and its energies at those charges are given the same changes.", "As the Fermi level rises through the gap, the defect's charge goes from +1 to 0, then −1, then −2. (+1/0) lies 2.95 eV above the valence-band top and 3.63 eV below the conduction-band bottom. (0/−1) lies 3.60 eV above the valence-band top and 2.98 eV below the conduction-band bottom. (−1/−2) lies 6.13 eV above the valence-band top and 0.46 eV below the conduction-band bottom.", "Counting from the valence-band top, the study from r²SCAN's energies, in HSE06's gap of 6.61 eV on r²SCAN's structure, has (+1/0) at 2.99 eV; (0/−1) at 3.72 eV; (−1/−2) at 6.09 eV.", "At a charge of +1, its 3 nearest Si (at first 1.72 Å away) move by under 0.05 Å on average. At a charge of 0, with one unpaired electron and 56% of the atoms' spin on two Si, its 3 nearest Si (at first 1.72 Å away) move by up to 0.1 Å outwards and 0.3 Å inwards. At a charge of −1, its 3 nearest Si (at first 1.72 Å away) move by up to 0.4 Å inwards. At a charge of −2, with one unpaired electron and 42% of the atoms' spin on two Si, its 3 nearest Si (at first 1.72 Å away) move by 0.1 to 0.5 Å inwards.", "The defect's own relaxation in HSE06 gained 0.01 eV at +1, 0.01 eV at 0, 0.01 eV at −1, 0.01 eV at −2 and 0.01 eV at −3.", "At a charge of −1 the defect can capture a hole from the valence-band top, which frees 3.60 eV. The atoms then move, by 1.8 amu^½ Å in mass-weighted distance, and give 1.29 eV to phonons, so the emission peaks at 2.32 eV. Of that relaxation, 0.29 eV is the correction for the cell's size, mostly for the ions' polarisation beyond it. The motion and its forces are only those within the cell. By the forces that set off that motion, the phonons' mean energy is 84 meV, and so the Huang–Rhys factor is 15. That makes the band 0.78 eV wide at half its height in the cold, and 0.81 eV at 300 K. The two states' parabolas cross 1.0 eV up, which is the classical barrier to capture without light. Any error in HSE06's gap passes into these energies. Stiff modes rule the phonons' mean energy, so the Huang–Rhys factor is a lower bound. In our one test, HSE06 put the emission of C in GaN 0.6 eV too low.", "The study in r²SCAN has these doubts, which the hybrid hasn't tested. With the Fermi level at the valence-band top, O on N's site and a distant vacancy of O together cost 3.8 eV less, so there this vacancy may turn into such a pair.", "HSE06 often makes so wide a gap too narrow, by a few tenths of an eV or, in the widest, by over 2 eV, so levels may lie further from one edge or both than is given, and one just inside the true gap may be missed."]}, "run_times": {"this_property": ["Our DFT code, r²SCAN single point (10 atoms, 72 k-points): 4 s on 4 vCPUs (AMD EPYC).", "Our DFT code, HSE06 single point with band energies (10 atoms, 60 k-points, bands at 2 k-points): 28 s on 16 vCPUs (AMD EPYC).", "Our DFT code, r²SCAN single point with band energies (10 atoms, 180 k-points, bands at 4 k-points): 5 s on 4 vCPUs (AMD EPYC).", "Our DFT code, r²SCAN DFPT Γ-point phonons, permittivity and Born charges with their ground state (10 atoms, 72 k-points, further k-points of its own for the field's response): 14 s on 16 vCPUs (AMD EPYC).", "pydefect, finite-size charge corrections, 27 runs: 2 to 3 s each on 4 vCPUs, summing to 57 s.", "Its runs, timed or not, include those on the perfect crystal, and the semilocal search for the defect's structures."]}}